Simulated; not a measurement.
{"formula": "Th2N2S", "space_group": "P-3m1", "property": "phonon spectrum", "method": {"name": "harmonic phonons by finite displacements in r²SCAN", "program": "The DFT code for the forces and phonopy 4.13 for the interpolation, with our own scripts for the force constants and sums", "known_error": "In our tests of r²SCAN on insulators without moments, the highest optical frequency at Γ, without any longitudinal shift, was typically 1.3% from the measured one (91 crystals) and the entropy at 298 K 1.2% (62), with nine in ten within about 6 and 4%, but one soft polar mode was 30% too low."}, "notes": ["The force constants are from frozen waves at 8 distinct wavevectors, on a superlattice that is at least 13 Å across.", "The LO–TO splitting is from Born charges and ε∞ found by perturbation theory with r²SCAN.", "The optical frequencies at Γ are without the shift of the longitudinal modes.", "The sums over the modes are given whether or not the crystal survives to each temperature, and leave out anharmonicity and thermal expansion.", "An instability between the calculated wavevectors could be missed, as could a weak one to a uniform strain.", "The Debye temperature is that of a Debye spectrum with the same mean frequency, and can lie far from the usual one, which rests on the sound waves.", "The dispersion's lines are in the reciprocal axes of the conventional cell, and run from Γ up to the wave that doubles the primitive cell. A point with * is interpolated, which is least sure for the lowest branches, and can make a real mode imaginary. At ζ = 0 the longitudinal modes have their shift for that direction.", "The vibrations are calculated without spin–orbit coupling, which can shift them with such heavy atoms.", "The remaining notes are on the crystal's structure and ground state.", "The gap in r²SCAN is typically 20 to 30% too narrow, by our tests."], "structure": {"cell": {"a": 4.017, "c": 6.953}, "sites": [["Th", "2d", "1/3", "2/3", 0.2887], ["N", "2d", "1/3", "2/3", 0.6304], ["S", "1a", 0, 0, 0]], "relaxed_in": "r²SCAN", "starting_structure": "a calculated one from the Materials Project"}, "values": {"has_imaginary_modes": false, "highest_frequency_cm-1": 610, "optical_frequencies_at_gamma_cm-1": [99, 99, 175, 187, 187, 209, 365, 365, 439, 439, 483, 503], "highest_longitudinal_frequency_at_gamma_cm-1": 609, "frequencies_at_zone_boundary_cm-1": {"A": [50, 50, 82, 88, 88, 148, 186, 186, 302, 367, 367, 437, 437, 481, 610], "L": [81, 93, 116, 116, 169, 193, 196, 208, 222, 315, 367, 392, 442, 567, 588], "M": [82, 108, 115, 118, 171, 174, 198, 212, 223, 316, 370, 389, 442, 557, 597]}, "dispersion_cm-1": {"(ζ, 0, 0)": {"ζ = 0": [0, 0, 0, 99, 99, 175, 187, 209, 212, 365, 439, 439, 483, 503, 570], "ζ = 1/8*": [30, 34, 58, 101, 112, 172, 189, 210, 214, 361, 412, 437, 472, 526, 573], "ζ = 1/4": [56, 65, 106, 107, 139, 164, 193, 213, 216, 342, 377, 440, 445, 551, 581], "ζ = 3/8*": [75, 92, 113, 123, 163, 166, 196, 213, 220, 321, 362, 412, 443, 559, 591], "ζ = 1/2": [82, 108, 115, 118, 171, 174, 198, 212, 223, 316, 370, 389, 442, 557, 597]}, "(ζ, ζ, 0)": {"ζ = 0": [0, 0, 0, 99, 99, 175, 187, 209, 212, 365, 439, 439, 483, 503, 570], "ζ = 1/6*": [67, 74, 107, 120, 144, 163, 196, 214, 215, 341, 368, 427, 449, 562, 575], "ζ = 1/4": [91, 101, 112, 140, 162, 169, 204, 213, 218, 302, 358, 395, 456, 576, 579], "ζ = 1/3*": [105, 105, 110, 150, 169, 169, 209, 209, 220, 279, 370, 370, 461, 581, 581], "ζ = 1/2": [82, 108, 115, 118, 171, 174, 198, 212, 223, 316, 370, 389, 442, 557, 597]}, "(0, 0, ζ)": {"ζ = 0": [0, 0, 0, 99, 99, 175, 187, 187, 298, 365, 365, 439, 439, 483, 609], "ζ = 1/8*": [17, 17, 27, 97, 97, 172, 187, 187, 299, 365, 365, 438, 438, 483, 609], "ζ = 1/4*": [33, 33, 52, 94, 94, 164, 187, 187, 300, 366, 366, 438, 438, 482, 609], "ζ = 3/8*": [45, 45, 73, 90, 90, 154, 187, 187, 301, 367, 367, 437, 437, 481, 610], "ζ = 1/2": [50, 50, 82, 88, 88, 148, 186, 186, 302, 367, 367, 437, 437, 481, 610]}}, "density_of_states": {"bin_width_cm-1": 40, "percent_of_modes": [1, 6, 18, 6, 16, 14, 0, 3, 3, 9, 5, 6, 1, 2, 10, 0]}, "mean_frequency_cm-1": 268, "mean_frequency_by_element_cm-1": {"Th": 125, "N": 440, "S": 212}, "debye_temperature_of_the_mean_frequency_K": 515, "widest_gap_cm-1": 0, "zero_point_energy_meV_per_atom": 49.9, "vibrational_free_energy_meV_per_atom": {"50 K": 50, "100 K": 47, "200 K": 33, "298 K": 11, "600 K": -97, "1000 K": -298}, "vibrational_entropy_J_per_K_mol_atoms": {"50 K": 2.3, "100 K": 7.8, "200 K": 18.0, "298 K": 25.8, "600 K": 41.7, "1000 K": 54.1}, "isochoric_heat_capacity_J_per_K_mol_atoms": {"50 K": 4.9, "100 K": 11.2, "200 K": 18.1, "298 K": 21.1, "600 K": 23.8, "1000 K": 24.5}, "isochoric_specific_heat_at_298_K_J_per_g_K": 0.201, "mean_on_site_force_constant_N_per_m": {"Th": 257, "N": 170, "S": 89}, "rms_displacement_along_one_axis_at_298_K_Å": {"Th": 0.06, "N": 0.075, "S": 0.081}, "rms_displacement_along_one_axis_at_0_K_Å": {"Th": 0.026, "N": 0.055, "S": 0.051}, "rms_displacement_by_axis_at_298_K_Å": {"Th": {"c": 0.059, "perpendicular to c": 0.06}, "N": {"c": 0.074, "perpendicular to c": 0.076}, "S": {"c": 0.076, "perpendicular to c": 0.083}}}, "ground_state": {"method": "r²SCAN", "program": "dft", "energy_above_hull_meV_per_atom": 0, "magnetic_order": "none"}, "notes_on_the_results": {"notes": ["The zone's boundary is listed only where a wave doubles the cell. The softest mode there has 95% of its kinetic energy on Th, and moves the atoms mostly perpendicular to c. Th moves furthest.", "The spectrum has no gap wider than 6 cm⁻¹."]}, "run_times": {"this_property": ["r²SCAN single point, 22 runs: from 10 s (5 atoms, 288 k-points) to 47 s (10 atoms, 144 k-points) on 4 vCPUs (AMD EPYC), summing to 12 min.", "r²SCAN single point, 19 runs (20 atoms, 72 k-points): 20 to 32 s each on 16 vCPUs (AMD EPYC), summing to 7.8 min.", "r²SCAN DFPT permittivity and Born charges with their ground state (5 atoms, 196 k-points, further k-points of its own for the field's response): 25 s on 4 vCPUs (AMD EPYC).", "phonopy, phonon spectrum and thermal properties from given force constants (5 atoms): 2 s on 4 vCPUs (AMD EPYC).", "phonopy, phonon density of states from given force constants (5 atoms): 2 s on 4 vCPUs (AMD EPYC).", "phonopy, phonon dispersion from given force constants (5 atoms): 1 s on 4 vCPUs (AMD EPYC).", "Together these used 2.9 vCPU-hours."]}}